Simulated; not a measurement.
{"material": "amorphous Si₇₁Mg₂₉ oxide", "nominal_atomic_percent": {"Mg": 10.7, "O": 63.1, "Si": 26.2}, "how_its_cells_were_made": "The learned potential PET-MAD-S 1.6 cooled 6 melts of about 99 atoms (starting temperature 4000 to 4400 K) at 87 to 98 K/ps, with its pressure corrected to DFT's, to 45% of their starting temperature, and then to 300 K in a few ps. VASP, in r²SCAN+rVV10 without spin, then relaxed each glass's atoms and volume at 0 K. Springs kept the hot anions from pairing. So fast a quench leaves more disorder than a real glass has, and the composition may really crystallise or unmix.", "cell": "Number 3 of 6. One cell's values scatter about the glass's.", "atoms_in_the_cell": {"Mg": 11, "O": 63, "Si": 26}, "structure": {"method": "A learned potential's quench, last relaxed in r²SCAN+rVV10 by our DFT code.", "cubic_cell_side_angstrom": 11.034, "positions_angstrom": {"Mg": [[9.34, 8.49, 1.84], [1.16, 6.79, 3.02], [4.42, 5.29, 3.32], [6.13, 0.75, 4.85], [7.08, 2.69, 2.23], [8.41, 10.74, 7.2], [2.62, 5.6, 0.33], [3.75, 1.77, 7.62], [0.36, 3.96, 6.77], [1.19, 1.28, 8.74], [2.64, 5.04, 7.92]], "O": [[1.43, 7.09, 0.87], [4.17, 8.97, 7.59], [0.93, 2.01, 6.8], [6.32, 4.53, 2.8], [1.78, 8.08, 5.38], [8.96, 1.19, 0.18], [5.47, 6.95, 8.72], [6.53, 4.87, 10.02], [10.15, 2.99, 1.66], [8.0, 6.97, 9.61], [8.01, 8.13, 4.76], [10.57, 2.53, 9.63], [1.47, 8.88, 7.83], [7.89, 4.75, 5.03], [0.89, 4.54, 8.62], [2.8, 0.12, 8.01], [5.91, 7.45, 6.16], [10.34, 8.51, 6.05], [4.34, 8.79, 1.15], [8.07, 0.53, 5.47], [10.8, 9.17, 0.6], [3.85, 1.26, 2.47], [8.71, 1.2, 2.82], [1.67, 2.67, 2.16], [9.65, 4.89, 10.01], [7.67, 9.05, 7.29], [2.02, 1.25, 4.42], [3.46, 3.35, 4.0], [9.65, 10.09, 4.01], [10.4, 7.75, 3.4], [0.91, 4.24, 0.2], [4.76, 1.77, 5.86], [5.73, 7.53, 2.98], [9.72, 6.94, 0.66], [3.56, 6.57, 6.85], [0.6, 5.02, 2.7], [2.11, 10.07, 1.22], [9.56, 4.1, 6.99], [3.33, 3.62, 6.78], [6.77, 2.47, 4.14], [1.38, 5.53, 6.22], [5.98, 9.96, 4.25], [2.71, 2.44, 9.19], [10.8, 7.27, 9.62], [5.28, 4.46, 5.17], [4.17, 0.2, 0.07], [0.79, 0.13, 10.2], [4.03, 6.13, 1.57], [9.27, 0.55, 8.59], [7.66, 9.1, 2.27], [10.48, 1.44, 4.72], [7.82, 2.63, 9.42], [0.83, 10.55, 5.9], [6.11, 7.11, 0.29], [6.97, 4.25, 7.49], [8.29, 6.48, 6.86], [3.49, 4.89, 9.77], [2.9, 6.28, 4.11], [3.02, 9.17, 9.92], [5.2, 2.9, 8.98], [4.05, 2.88, 0.41], [10.98, 0.42, 1.73], [6.17, 1.53, 1.15]], "Si": [[3.44, 9.83, 0.32], [0.01, 4.07, 9.83], [3.83, 3.3, 9.9], [2.86, 9.61, 8.35], [6.68, 8.81, 3.45], [0.15, 7.65, 0.13], [6.67, 3.65, 8.96], [9.67, 8.57, 4.56], [2.71, 2.1, 3.24], [0.86, 9.01, 6.34], [9.12, 1.69, 9.66], [4.62, 1.45, 1.02], [8.25, 4.86, 6.62], [7.49, 7.79, 6.39], [9.74, 1.42, 1.56], [0.7, 10.57, 0.59], [0.83, 1.08, 5.5], [4.21, 3.26, 5.5], [9.16, 0.59, 4.3], [0.54, 3.78, 1.78], [5.04, 7.38, 1.49], [9.42, 6.47, 10.11], [2.41, 6.57, 5.6], [6.47, 6.48, 9.9], [6.64, 4.06, 4.31], [4.81, 7.52, 7.34]]}}, "density": {"method": "The volume that VASP's r²SCAN+rVV10 gave after the learned potential's quench.", "known_error": "It was 4% from the measured density (root mean square) in 45 oxide glasses and dense films.", "g_per_cm3": 2.48}, "thermal_conductivity": {"method": "Calculated by the harmonic theory of Allen and Feldman, in r²SCAN+rVV10 without spin, by our plane-wave PAW DFT code. That relaxed the cell's atoms again at its volume, to 0.003 eV/Å, and found its force constants by perturbation theory, at 500 eV and Γ. They were interpolated to 4×4×4 wavevectors, with the long-ranged forces of the Born charges. A mode's diffusivity sums its couplings to the others by the heat flux, and we gave that sum's delta function a Gaussian's standard deviation of 1.4 meV, which is four spacings of the lower half of the modes. The modes have Bose–Einstein statistics, and the structure is frozen at every temperature. Anharmonicity, the long free paths of sound waves, any electrons' heat and a film's interfaces are left out.", "known_error": "It usually reads low, and it failed its check on films. For about 55 bulk oxide glasses at room temperature, it gave a median 0.8 of the measured value, and 0.65 to 1.1 for eight in ten. About a quarter of those were measured as diffusivities, which we multiplied by our own heat capacities. For 19 oxide and nitride films the median was 0.8 too, but that range was 0.5 to 1.6, and it predicted the changes between one laboratory's films no better than assuming none. In–Zn and In–Ga–Zn oxides read 0.45 to 0.75, and no oxide of Hf or Zr could be checked. Other temperatures are nearly unchecked, and the cold values can be much lower still, as Si₃N₄'s was at 100 K.", "at_300_k_w_per_m_k": 0.923, "along_x_y_and_z_at_300_k_w_per_m_k": [0.909, 0.934, 0.925], "by_temperature_w_per_m_k": {"100 K": 0.451, "150 K": 0.636, "200 K": 0.764, "250 K": 0.855, "300 K": 0.923, "400 K": 1.01, "500 K": 1.07, "600 K": 1.11}}, "dielectric_response": {"method": "Perturbation theory in r²SCAN+rVV10 by our DFT code, on a shifted 2×2×2 mesh, with the ions' part from the harmonic modes at Γ. One soft mode can dominate that part in a cell.", "known_error": "These weren't themselves checked against measurements. In 356 oxide cells both constants were a median 2% above those of a method in VASP, whose static constant erred by about 25% against measured oxides. That one was 1.6 to 1.8 times too high for five of nine films with much La or Zr, and only 0.4 to 0.6 of the four highest measured constants, those of Nb₂O₅, SrTa₂O₆, LaLuO₃ and a bismuth borate.", "electronic_dielectric_constant": 2.35, "static_dielectric_constant": 5.48, "mean_born_charges_e": {"Mg": 2.01, "O": -1.64, "Si": 3.12}}, "run_times": ["r²SCAN+rVV10 relaxation, perturbation theory with a field and Allen–Feldman sums in our DFT code (100 atoms): 419 s on 16 vCPUs (AMD EPYC)."]}